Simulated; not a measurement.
{"material": "amorphous Hf₅₁Al₃₃Ta₁₆ oxide", "family": "amorphous high-κ oxides", "design": {"base": "Hf", "second": "Al", "second_percent": 33, "third": "Ta", "third_percent": 16, "fourth": null, "fourth_percent": 0, "nitrogen": 0}, "nominal_atomic_percent": {"Al": 11.32, "Hf": 17.5, "O": 65.69, "Ta": 5.49}, "method": "One cell of this glass, which learned potentials quenched from the melt and DFT then relaxed. One cell's values scatter about the glass's. Springs kept the hot anions from pairing. So fast a quench leaves more disorder than a real glass has, and the composition may really crystallise or unmix. VASP then calculated the cells in r²SCAN+rVV10 at one k-point, without spin. A cell counts as relaxed if no force is over 0.15 eV/Å. A learned potential proposes how the ions follow a strain or a field, and directions in which it slides are pinned. That can leave one cell's modulus a fifth too high. The moduli are Voigt's averages, an upper bound. Neighbours are counted within 1.32 times the cation's usual distance to its three nearest anions, and their means are over the cations. The mean bond length averages each kind of bond's median. The formation energy is from the elements' crystals and molecules, whose runs had their own cutoff and k-meshes, with no correction. The electrons' responses are plain r²SCAN's. The spectrum is of independent electrons on a finer mesh, with the empty bands raised by HSE06's shift. Tauc's line is fitted where α is 30,000 to 200,000 per cm, and no gap is given where it ends well below the cells' lowest transitions. The index is at 633 nm, from ε∞ in a finite field, with that spectrum's dispersion.", "check_against_measurements": {"summary": "Against measurements on dense films and bulk glasses of oxides and oxynitrides, this method's mean error, and its root-mean-square error in a change, were: density 1% low and 5% (45 cases); Young's modulus 18% low and 21% (29 cases); index 1% high and 3% (34 cases); dielectric constant κ 3% low and 37% (76 cases); Tauc gap 13% low and 23% (31 cases, and 1 with no value). Over amorphous materials of all sorts, they were 1% high and 2% for 50 bond lengths, and 1% high and 13% for 53 coordination numbers. No formation energy or thermal conductivity was compared.", "properties": {"density": {"bar": "met", "least_change_taken_as_resolved": "12%"}, "Young's modulus": {"bar": "missed, with an error in a change of 21% (23% among films), against a bar of 11% and 64% for predicting no change", "least_change_taken_as_resolved": "26%"}, "refractive index": {"bar": "missed, with an error in a change of 4.1% among films, against a bar of 3.5% and 19% for predicting no change", "least_change_taken_as_resolved": "7%"}, "dielectric constant κ": {"bar": "missed, with an error in a change of 37% (45% among films), against a bar of 15% and 90% for predicting no change", "least_change_taken_as_resolved": "57%"}, "Tauc gap": {"bar": "missed, with an error in a change of 23%, against a bar of 9% and 39% for predicting no change", "least_change_taken_as_resolved": "26%"}, "mean bond length": {"bar": "missed, with an error in a change of 2.7% among films, against a bar of 2% and 22% for predicting no change", "least_change_taken_as_resolved": "4%"}, "mean coordination number": {"bar": "missed, with an error in a change of 13% (15% among films), against a bar of 10% and 69% for predicting no change", "least_change_taken_as_resolved": "17%"}}}, "atoms_in_the_cell": {"Al": 11, "Hf": 18, "O": 65, "Ta": 5}, "density_g_per_cm3": 7.419, "youngs_modulus_gpa": 143.639, "mean_coordination": 5.735, "mean_bond_length_angstrom": 2.015, "formation_energy_ev_per_atom": -3.469, "static_dielectric_constant": 13.25, "refractive_index": 1.957, "tauc_gap_ev": 5.059, "bulk_modulus_gpa": 125.231, "shear_modulus_gpa": 54.873, "electronic_dielectric_constant": 3.725, "hse06_gap_between_levels_at_gamma_ev": 5.035, "failures": [], "structure_from_the_learned_potential": {"cubic_cell_side_angstrom": 10.715, "positions_angstrom": {"Al": [[9.707, 10.125, 8.679], [8.621, 7.502, 10.053], [6.104, 0.054, 4.806], [6.7, 0.096, 0.088], [0.375, 9.379, 4.27], [5.384, 6.914, 3.121], [10.279, 1.697, 5.079], [9.352, 4.881, 9.672], [0.921, 6.719, 10.221], [3.079, 10.062, 3.61], [1.052, 1.37, 2.578]], "Hf": [[2.733, 6.594, 4.32], [3.84, 6.503, 8.677], [9.079, 2.79, 7.614], [4.452, 8.867, 0.58], [8.025, 5.101, 1.779], [6.83, 3.077, 4.702], [5.935, 4.107, 9.56], [1.432, 8.331, 7.102], [5.459, 2.358, 1.823], [3.483, 4.82, 1.005], [0.059, 1.743, 10.227], [1.805, 0.848, 7.075], [6.831, 8.952, 8.34], [2.841, 2.973, 4.296], [7.768, 8.486, 2.491], [4.536, 8.641, 6.19], [3.388, 1.268, 10.179], [7.273, 5.885, 6.984]], "O": [[10.257, 3.443, 9.298], [6.512, 1.087, 3.331], [1.699, 1.673, 9.042], [1.823, 7.107, 8.766], [4.663, 7.325, 4.641], [5.667, 4.331, 1.032], [7.933, 10.274, 1.49], [0.607, 10.275, 2.596], [0.636, 2.526, 3.893], [6.201, 9.112, 10.382], [0.562, 0.156, 5.279], [0.11, 2.118, 6.763], [4.822, 8.207, 8.239], [2.697, 1.054, 3.32], [8.643, 2.639, 5.605], [5.959, 1.63, 5.816], [9.332, 1.139, 8.845], [8.716, 6.611, 5.738], [10.021, 6.54, 9.552], [10.026, 1.914, 1.494], [6.942, 2.839, 8.015], [3.88, 4.71, 9.715], [8.723, 4.779, 7.897], [0.591, 9.894, 7.992], [10.68, 10.401, 10.39], [7.219, 9.359, 4.431], [9.523, 4.923, 3.176], [7.724, 4.717, 10.395], [2.885, 2.059, 6.001], [2.065, 3.902, 2.396], [2.524, 4.81, 4.989], [9.153, 0.892, 3.865], [6.749, 0.302, 8.984], [3.038, 9.327, 2.001], [3.059, 7.093, 6.546], [7.47, 7.052, 8.808], [1.653, 1.194, 0.857], [5.058, 2.318, 9.46], [3.88, 0.769, 8.146], [5.53, 5.424, 8.056], [1.584, 5.441, 0.492], [3.925, 6.05, 2.626], [3.705, 2.749, 0.9], [3.964, 7.052, 10.652], [0.779, 8.03, 0.628], [8.605, 9.166, 9.618], [7.153, 1.772, 0.669], [9.445, 8.645, 3.719], [6.521, 4.746, 5.537], [2.071, 8.711, 4.348], [4.99, 0.426, 0.749], [10.646, 8.313, 5.799], [8.641, 9.532, 7.16], [5.683, 8.398, 2.191], [8.363, 7.195, 1.043], [4.823, 3.124, 3.622], [2.806, 9.7, 6.714], [7.549, 3.228, 2.707], [7.055, 6.423, 3.047], [2.87, 9.917, 10.285], [9.874, 4.87, 0.785], [5.887, 10.19, 6.777], [4.529, 10.037, 4.579], [6.688, 7.845, 6.475], [1.099, 6.475, 3.077]], "Ta": [[5.668, 1.289, 7.777], [0.452, 4.96, 2.271], [8.355, 1.33, 2.28], [1.35, 9.746, 0.834], [8.604, 8.416, 5.581]]}}, "structure_relaxed_by_dft": {"cubic_cell_side_angstrom": 10.688, "positions_angstrom": {"Al": [[9.673, 10.12, 8.667], [8.605, 7.489, 10.038], [6.082, 0.054, 4.785], [6.702, 0.078, 0.075], [0.361, 9.378, 4.26], [5.35, 6.896, 3.124], [10.25, 1.739, 5.057], [9.339, 4.868, 9.658], [0.927, 6.683, 10.254], [3.049, 10.052, 3.602], [1.06, 1.415, 2.548]], "Hf": [[2.697, 6.574, 4.322], [3.826, 6.465, 8.648], [9.069, 2.804, 7.594], [4.439, 8.837, 0.575], [7.976, 5.091, 1.767], [6.812, 3.087, 4.672], [5.921, 4.093, 9.538], [1.409, 8.301, 7.131], [5.455, 2.333, 1.801], [3.472, 4.805, 1.008], [0.076, 1.752, 10.193], [1.804, 0.85, 7.045], [6.807, 8.926, 8.314], [2.883, 2.984, 4.281], [7.733, 8.455, 2.492], [4.506, 8.625, 6.174], [3.386, 1.248, 10.132], [7.273, 5.877, 6.956]], "O": [[10.257, 3.447, 9.273], [6.49, 1.064, 3.302], [1.705, 1.676, 9.003], [1.818, 7.093, 8.793], [4.634, 7.308, 4.64], [5.671, 4.33, 1.038], [7.914, 10.24, 1.484], [0.606, 10.291, 2.593], [0.603, 2.612, 3.84], [6.191, 9.067, 10.352], [0.58, 0.201, 5.24], [0.124, 2.137, 6.736], [4.809, 8.175, 8.214], [2.689, 1.08, 3.311], [8.627, 2.65, 5.583], [5.96, 1.628, 5.783], [9.309, 1.158, 8.817], [8.714, 6.585, 5.708], [10.005, 6.521, 9.564], [10.027, 1.935, 1.494], [6.943, 2.833, 7.994], [3.868, 4.682, 9.685], [8.725, 4.786, 7.877], [0.58, 9.894, 7.97], [10.649, 10.387, 10.363], [7.188, 9.333, 4.411], [9.425, 4.854, 3.208], [7.71, 4.711, 10.357], [2.918, 2.045, 5.981], [2.125, 3.822, 2.381], [2.523, 4.788, 5.01], [9.132, 0.906, 3.856], [6.733, 0.293, 8.949], [3.039, 9.342, 1.986], [3.022, 7.074, 6.532], [7.48, 7.044, 8.768], [1.672, 1.197, 0.838], [5.039, 2.309, 9.393], [3.87, 0.728, 8.119], [5.54, 5.42, 8.05], [1.568, 5.39, 0.542], [3.887, 6.043, 2.633], [3.733, 2.732, 0.857], [3.959, 7.009, 10.633], [0.778, 8.002, 0.675], [8.585, 9.155, 9.613], [7.144, 1.76, 0.634], [9.421, 8.643, 3.706], [6.477, 4.74, 5.524], [2.044, 8.683, 4.293], [4.988, 0.407, 0.722], [10.615, 8.327, 5.803], [8.619, 9.525, 7.152], [5.652, 8.378, 2.19], [8.334, 7.171, 1.046], [4.841, 3.125, 3.607], [2.769, 9.662, 6.677], [7.513, 3.193, 2.672], [7.022, 6.415, 3.052], [2.851, 9.865, 10.242], [9.839, 4.828, 0.823], [5.87, 10.165, 6.744], [4.498, 10.021, 4.567], [6.681, 7.831, 6.448], [1.045, 6.344, 3.117]], "Ta": [[5.656, 1.286, 7.742], [0.412, 4.804, 2.339], [8.34, 1.327, 2.264], [1.343, 9.729, 0.84], [8.576, 8.402, 5.572]]}}, "run_times": ["melt and quench on the learned potential PET-MAD-S 1.6 (with VASP's single points, to correct its pressure), 6 runs (96 to 102 atoms): 4,691 to 6,670 s each on 4 vCPUs (AMD EPYC).", "r²SCAN+rVV10 relaxation in VASP, 6 runs (96 to 102 atoms): 321 to 570 s each on 16 vCPUs (AMD EPYC, Intel Xeon).", "r²SCAN response to a field in VASP, 4 runs (96 to 102 atoms): 928 to 1,344 s each on 16 vCPUs (AMD EPYC, Intel Xeon).", "r²SCAN+rVV10 force constants in VASP, 4 runs (96 to 102 atoms): 409 to 651 s each on 16 vCPUs (AMD EPYC, Intel Xeon).", "r²SCAN+rVV10 elastic constants in VASP, 6 runs (96 to 102 atoms): 895 to 1,391 s each on 16 vCPUs (AMD EPYC, Intel Xeon).", "HSE06 levels in VASP, 4 runs (96 to 102 atoms): 166 to 297 s each on 16 vCPUs (AMD EPYC, Intel Xeon).", "r²SCAN optical spectrum in VASP, 4 runs (96 to 102 atoms): 485 to 657 s each on 16 vCPUs (AMD EPYC, Intel Xeon)."]}